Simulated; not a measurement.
{"formula": "ScAlV2O6", "space_group": "P1", "property": "dielectric response", "method": {"name": "r²SCAN+U (U = 1 eV on V) finite displacements for the vibrations and the Born charges, by forces and Berry phases, and HSE06 perturbation theory for the electronic permittivity, at 0 K, in its magnetic order", "program": "dft", "known_error": "In our tests of this method on magnetic insulators in which HSE06 gave a value, most of them with a U, the electronic permittivity was typically 5% from the measured one (12 crystals, whose mean errors reached 10%), and the static one typically 7% (15, many measured at room temperature, whose mean errors reached 21%)."}, "notes": ["Perturbation theory here doesn't take r²SCAN with spin, so the electronic permittivity is HSE06's, on the same structure.", "The indices and the reflectance, at normal incidence, hold well below the gap and above the vibrations, and the polarisability is by Clausius and Mossotti's relation. A single permittivity is a mean over directions, and the single index and the reflectance follow from the mean electronic permittivity. The principal indices are listed lowest first, and the birefringence is their spread.", "Tensors have x along a and y in the plane of a and b, and a Born tensor is that of the atom at its site's listed position, with a row for each direction of the field. An element's sites are numbered in the structure's order.", "The listed frequencies are harmonic, at Γ and transverse, with each degenerate set given once. Stability away from Γ wasn't calculated.", "The static permittivity is for a cell that keeps its shape, so it leaves out any part from a piezoelectric strain.", "The remaining notes are on the crystal's structure and ground state.", "In our tests on oxides, the gap in r²SCAN with a U missed measured ones by 0.5 eV on average, and was about as often too wide as too narrow.", "r²SCAN+U can choose the wrong magnetic order, or give one to a crystal that really has none.", "With a U, an order of the d orbitals can distort a crystal far more than it really does."], "caution": "Some of these results are doubtful; see the notes after them.", "values": {"static_permittivity": 14.8, "electronic_permittivity": 4.5, "ionic_permittivity": 10.3, "refractive_index": 2.12, "principal_refractive_indices": [2.081, 2.134, 2.148], "birefringence": 0.068, "reflectance_below_the_gap": 0.129, "electronic_polarisability_Å3_per_formula_unit": 13.0, "static_permittivity_tensor": [[14.8, 0.7, -0.2], [0.7, 15.0, 1.4], [-0.2, 1.4, 14.7]], "electronic_permittivity_tensor": [[4.57, 0.03, -0.01], [0.03, 4.54, 0.12], [-0.01, 0.12, 4.4]], "born_charges_e": [{"site": "Sc", "mean": 3.98, "tensor": [[4.13, -0.17, -0.12], [0.27, 4.17, 0.04], [0.1, -0.02, 3.65]]}, {"site": "Al", "mean": 3.2, "tensor": [[3.29, 0.03, 0.18], [0.02, 3.17, -0.01], [-0.03, 0.09, 3.12]]}, {"site": "V1", "mean": 3.43, "tensor": [[3.62, 0.06, -0.38], [0.62, 3.48, 0.32], [-0.41, 0.48, 3.2]]}, {"site": "V2", "mean": 3.5, "tensor": [[3.61, 0.05, 0.15], [-0.8, 3.34, 0.46], [0.29, 0.35, 3.56]]}, {"site": "O1", "mean": -2.42, "tensor": [[-2.07, -0.08, 0.33], [-0.07, -2.86, -0.71], [0.35, -0.73, -2.33]]}, {"site": "O2", "mean": -2.45, "tensor": [[-2.43, 0.06, -0.37], [-0.06, -2.57, -0.75], [-0.59, -0.75, -2.34]]}, {"site": "O3", "mean": -2.31, "tensor": [[-2.65, 0.26, -0.51], [0.38, -2.08, -0.21], [-0.88, -0.17, -2.19]]}, {"site": "O4", "mean": -2.3, "tensor": [[-2.44, 0.07, 0.64], [-0.21, -2.32, -0.23], [0.95, -0.28, -2.15]]}, {"site": "O5", "mean": -2.31, "tensor": [[-2.6, -0.25, 0.45], [-0.18, -2.02, 0.45], [0.34, 0.4, -2.3]]}, {"site": "O6", "mean": -2.33, "tensor": [[-2.45, -0.03, -0.38], [0.01, -2.31, 0.64], [-0.13, 0.63, -2.21]]}], "infrared_active_frequencies_cm-1": [219, 265, 267, 287, 290, 299, 312, 321, 333, 349, 364, 388, 406, 426, 439, 453, 470, 477, 485, 502, 541, 546, 554, 603, 614, 637, 674], "permittivity_that_each_adds": [0.14, 0.47, 0.56, 0.26, 0.58, 0.23, 0.23, 0.09, 1.4, 0.7, 0.24, 0.7, 0.11, 0.39, 0.13, 0.41, 0.25, 1.26, 0.84, 0.96, 0.15, 0.11, 0.11, 0.02, 0.01, 0.01, 0.0], "other_optical_frequencies_cm-1": [], "highest_polar_longitudinal_frequency_cm-1": 776}, "structure": {"cell": {"a": 5.037, "b": 5.049, "c": 5.399, "alpha": 63.01, "beta": 62.3, "gamma": 60.69}, "sites": [["Sc", "1a", 0, 0, 0], ["Al", "1a", 0.5159, 0.5048, 0.4778], ["V", "1a", 0.2099, 0.1982, 0.3827], ["V", "1a", 0.718, 0.703, 0.8681], ["O", "1a", 0.1291, 0.4219, 0.6693], ["O", "1a", 0.3244, 0.9002, 0.1849], ["O", "1a", 0.4289, 0.7839, 0.6702], ["O", "1a", 0.5937, 0.3142, 0.1909], ["O", "1a", 0.7968, 0.1314, 0.6624], ["O", "1a", 0.8997, 0.5985, 0.1836]], "relaxed_in": "r²SCAN+U (U = 1 eV on V)", "starting_structure": "a calculated one from the Alexandria database"}, "ground_state": {"method": "r²SCAN+U", "program": "dft", "energy_above_hull_meV_per_atom": 51, "magnetic_order": "ferromagnetic"}, "notes_on_the_results": {"notes": ["Of the 10.3 that the ions add to the mean permittivity, 1.40 comes from the vibration at 333 cm⁻¹ (kinetic energy 67% O and 26% V), 1.26 from that at 477 cm⁻¹ (71% O and 19% Al) and 0.96 from that at 502 cm⁻¹ (76% O and 13% Al). The lowest vibration that adds 0.1 or more is at 219 cm⁻¹ (48% V and 39% Sc), and adds 0.14. The polar vibrations' mean frequency, weighted by what each adds and taken over inverse squares, is 362 cm⁻¹.", "The lowest optical vibration's kinetic energy is 48% V and 39% Sc, and the highest one's 99% O.", "Where the gap without exact exchange is narrow or closed, as it is here, HSE06's electronic permittivity can be far off.", "For comparison, the crystal was relaxed again and calculated wholly in PBEsol, with a U of 2.4 eV on V. Its volume there is 0.6% smaller. Its gap on the k-mesh is then 1.13 eV. That gives a mean electronic permittivity of 5.92 and a static one of 16.6, with the lowest vibration at 219 cm⁻¹. That relaxation, and any run in PBEsol with phonons or Berry phases, count in this record's times, but not in its values.", "The remaining notes are on the crystal's structure and ground state.", "The crystal's relaxation began in space group R3 with 10 atoms in the primitive cell, and didn't keep that symmetry."]}, "run_times": {"this_property": ["r²SCAN+U finite-difference Γ-point phonons with their ground state (10 atoms, 6×6×6 k-mesh, spin-polarised): 10 min on 16 vCPUs (AMD EPYC).", "r²SCAN+U single point with Berry-phase polarisation, 61 runs (10 atoms, 448 k-points, spin-polarised): 20 to 98 s each on 16 vCPUs, summing to 52 min.", "HSE06 single point (10 atoms, 100 k-points, spin-polarised): 7.4 min on 16 vCPUs (Intel Xeon).", "HSE06 DFPT permittivity and Born charges with their ground state (10 atoms, 100 k-points, further k-points of its own for the field's response, spin-polarised): 5.9 min on 32 vCPUs (Intel Xeon).", "PBEsol+U single point, 4 runs (20 atoms, spin-polarised): from 13 s (32 k-points, light settings) to 37 s (60 k-points) on 4 vCPUs (AMD EPYC), summing to 92 s.", "PBEsol+U single point, 2 runs (spin-polarised): 15 s (10 atoms, 448 k-points) and 38 s (20 atoms, 210 k-points) on 16 vCPUs (AMD EPYC).", "PBEsol+U search for the lowest filling of the orbitals, 2 runs (20 atoms, 18 k-points, spin-polarised, light settings): 19 s to 1.8 min each on 4 vCPUs (AMD EPYC).", "PBEsol+U relaxation (20 atoms, 60 k-points, spin-polarised, 7 steps): 34 s on 16 vCPUs (AMD EPYC).", "PBEsol+U single point with band energies, 3 runs (10 atoms, 448 k-points, spin-polarised): from 14 s (bands at 15 k-points) to 24 s (bands at 263 k-points) on 16 vCPUs (AMD EPYC), summing to 55 s.", "PBEsol+U DFPT Γ-point phonons, permittivity and Born charges with their ground state (10 atoms, 6×6×6 k-mesh, further k-points of its own for the field's response, spin-polarised): 5.9 min on 16 vCPUs (Intel Xeon).", "Together these used 24 vCPU-hours."]}}